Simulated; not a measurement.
{"formula": "SiSe2", "space_group": "Ibam", "property": "band gap under pressure", "method": {"name": "r²SCAN+rVV10, from cells of slightly less and more volume with the shape and atoms relaxed, at 0 K", "program": "dft", "known_error": "In our tests of r²SCAN on nine mostly stiff crystals without moments, the gap's dE/d ln V was on average 1.0 eV from the measured one and its dE/dP 7 meV per GPa, though a soft crystal's error per GPa can be many times that."}, "notes": ["Its molecules, chains or layers are only weakly bound to one another, so the modulus, and any slope per GPa, is rough.", "The remaining notes are on the crystal's structure and ground state.", "A real form can lie above another if it is made at high pressure or temperature. DFT can also misrank two forms, as r²SCAN puts rutile above anatase, and hcp Co above bcc.", "The gap in r²SCAN+rVV10 is typically 20 to 30% too narrow, by our tests."], "caution": "The crystal's structure or ground state is in some doubt; see the notes after the results.", "structure": {"cell": {"a": 5.998, "b": 9.571, "c": 5.849}, "sites": [["Si", "4a", 0, 0, 0.25], ["Se", "8j", 0.2146, 0.1244, 0]], "relaxed_in": "r²SCAN+rVV10", "starting_structure": "a measured one from the Crystallography Open Database"}, "values": {"gap_slope_with_pressure_meV_per_GPa": -241, "gap_slope_with_log_volume_eV": 2.86, "least_direct_gap_slope_with_log_volume_eV": 1.55, "hydrostatic_bulk_modulus_GPa": 11.9}, "ground_state": {"method": "r²SCAN+rVV10", "program": "dft", "energy_above_hull_meV_per_atom": 15, "band_gap_eV": 2.01, "magnetic_order": "none"}, "notes_on_the_results": {"notes": ["With 2% less and more volume (steps of 0.02 in ln V), and the shape and atoms relaxed, the pressure changes by +0.26 and −0.22 GPa, which is a bulk modulus of 11.9 GPa. Each 1% of volume changes a by 0.47%, b by 0.44% and c by 0.09%.", "The r²SCAN+rVV10 gap changes by −57 meV when squeezed and by +57 meV when stretched, so dE/d ln V is 2.86 eV and dE/dP is −240.6 meV per GPa.", "The least direct gap changes by −30 meV when squeezed and by +32 meV when stretched, so its dE/d ln V is 1.55 eV and its dE/dP is −130.4 meV per GPa.", "The remaining notes are on the crystal's structure and ground state.", "The crystal lies 15 meV per atom above another structure of this formula, one built by analogy with a form of SiS₂, in space group P2_1/c, whose strongest bonds, judged by their lengths, form layers."]}, "run_times": {"this_property": ["r²SCAN+rVV10 relaxation in a fixed cell, 6 runs (6 atoms, 245 k-points): from 6 s (1 step) to 13 s (3 steps) on 16 vCPUs (AMD EPYC), summing to 49 s.", "r²SCAN+rVV10 single point with band energies, 3 runs (6 atoms, 72 k-points, bands at 58 k-points): 7 to 14 s each on 4 vCPUs, summing to 35 s.", "Together these used 15 vCPU-minutes."]}}